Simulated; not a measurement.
{"conductor": "Nb (bcc)", "boundary": "Σ43 (761)[-111] symmetric tilt boundary", "disorientation_deg": 15.2, "series": ["The resistance of grain boundaries in Nb (bcc): symmetric tilt about [-111]", "The resistance of the Σ43 (761)[-111] symmetric tilt boundary in cubic conductors"], "method": "Landauer transmission at zero bias between two semi-infinite perfect crystals, from plane-wave PAW DFT in our DFT code, in r²SCAN, PBEsol and LAK (the meta-GGA of Lebeda, Aschebrock and Kümmel), all on one structure. The junction's potential comes from a slab of 162 atoms, with about 15 Å or more of each crystal, k-points that span 38 Å or more, a Gaussian smearing of 0.1 eV and no search for lower electronic states. Each crystal's potential comes from a bulk run of its own. The plane waves fade out smoothly around 330 eV in r²SCAN, 300 eV in PBEsol and 570 eV in LAK. The conductance per area, G, is averaged over the electrons' energies at 300 K, with the atoms at rest, and is summed over 347 inequivalent k-points in r²SCAN, which the program refined. With G₁ and G₂ the perfect crystals' ballistic conductances, the specific resistance is 1/G − (1/G₁ + 1/G₂)/2, a formula that takes the arriving electrons' directions to be randomised. 1 fΩ m² is 10⁻¹⁵ Ω m². In r²SCAN, PBEsol and LAK we left out the program's second self-consistent run, at 300 K and on refined k-points.", "structure_found_by": "The clean boundary is flat, ordered and at 0 K. 3,938 trials on interatomic potentials, ranked by the learned potential PET-MAD, proposed its forms. r²SCAN relaxed the best in a periodic bicrystal, whose boundaries are about 16 Å apart, and this is the lowest that ended soundly, or the simplest that ties with it. It was then set between two perfect crystals at r²SCAN's lattice, which were held at the offset of that bicrystal's grains, and r²SCAN relaxed the 28 Å between them again, in a slab with about 7 Å or more of each.", "tests": "On 15 ordered grain boundaries in 11 conductors, 25 Å of each crystal in the slab changed the resistance by at most 0.5%. Relaxing a region about 10 Å thicker around each of those boundaries changed its resistance by at most 2%. As a second code, SIESTA with TBtrans repeated 200 of our smaller ordered boundaries in PBEsol, on the same structures and by the same formula. Of those, 95 had a guest, and 183 were drawn at random. It gave no result on 2 more. Our DFT code's whole resistance differed from SIESTA's by a median 1.3%, and by at most 20%.", "lab_check": "This method missed its lab check. As a share of what measured polycrystals show for each boundary crossed, which is itself uncertain by up to twofold, the median resistance of clean coincidence boundaries was about 90% in Al, 20% in Cu and 20% in Ni. Against less certain measurements it was about 50% in Au and 80% in Mo. Aluminium's coherent twin resisted 9 times as much as in its one measurement, in each of two programs. Earlier studies by this method missed too, as real boundaries in bulk metals resisted more than the calculated ones.", "results": {"r²SCAN": {"specific_resistance_fOhm_m2": 0.466, "conductance_per_fOhm_m2": 0.9999, "perfect_crystal's_ballistic_conductance_per_fOhm_m2": 1.87, "percent_of_channels_reflected": 46.5, "program's_estimate_of_the_k_sum's_error_in_the_conductance_percent": 0.8}, "PBEsol": {"specific_resistance_fOhm_m2": 0.446, "conductance_per_fOhm_m2": 1.025, "perfect_crystal's_ballistic_conductance_per_fOhm_m2": 1.89, "percent_of_channels_reflected": 45.7, "program's_estimate_of_the_k_sum's_error_in_the_conductance_percent": 0.8}, "LAK": {"specific_resistance_fOhm_m2": 0.485, "conductance_per_fOhm_m2": 0.9741, "perfect_crystal's_ballistic_conductance_per_fOhm_m2": 1.84, "percent_of_channels_reflected": 47.2, "program's_estimate_of_the_k_sum's_error_in_the_conductance_percent": 0.8}}, "range_across_methods_as_percent_of_their_mean": 8.2, "resistivity_that_one_such_boundary_across_a_line_every_10_nm_would_add_uOhm_cm": {"r²SCAN": 4.66, "PBEsol": 4.46, "LAK": 4.85}, "copper_calculated_likewise": {"boundary": "Σ5 (210)[001] symmetric tilt boundary", "specific_resistance_fOhm_m2": {"r²SCAN": 0.142, "PBEsol": 0.14, "LAK": 0.146}, "this_boundary's_over_that": {"r²SCAN": 3.3, "PBEsol": 3.2, "LAK": 3.3}}, "the_boundary": {"about": "In r²SCAN, for the clean boundary in the periodic bicrystal. A bond joins atoms within 3.99 Å. An atom is disturbed if its neighbours lie, as a root mean square, over a tenth of the shortest bond from their places in either grain.", "lattice_constants_A": [3.303, 3.303, 3.303], "energy_J_m2": 0.729, "excess_volume_A3_per_A2": 0.07, "repeat's_area_A2": 50.6, "the_boundary's_plane_is": "a glide plane", "disturbed_atoms_per_nm2": 27.7, "net_bonds_missing_per_nm2": 0.0, "shortest_distances_A": {"bicrystal": {"Nb–Nb": 2.58}, "bulk": {"Nb–Nb": 2.86}}}, "its_electrons": {"method": "r²SCAN", "percent_reflected_at_0.15_eV_below_the_Fermi_level_at_it_and_0.15_eV_above": [48, 47, 45], "least_and_most_Bader_charge_e": {"between_the_crystals": {"Nb": [-0.13, 0.08]}, "in_the_lower_crystal": {"Nb": -0.01}}}, "structure": {"repeat_in_the_plane_A": [[2.8609, 0.0, 0.0], [0.9536, 17.687, 0.0]], "lower_crystal": {"fills_the_heights_below_A": 1.818, "vectors_A": [[2.8609, 0.0, 0.0], [0.9536, 17.687, 0.0], [-0.9536, 2.6736, 0.3562]], "atoms_A": [["Nb", 2.622, 11.928, 7.696]]}, "atoms_between_A": [["Nb", 2.631, 4.508, 1.992], ["Nb", 1.701, 7.19, 2.34], ["Nb", 0.73, 9.891, 2.691], ["Nb", 2.612, 12.582, 3.074], ["Nb", 1.655, 15.249, 3.44], ["Nb", 2.617, 0.217, 3.788], ["Nb", 1.696, 2.868, 4.149], ["Nb", 0.77, 5.53, 4.478], ["Nb", 2.679, 8.228, 4.786], ["Nb", 1.682, 10.95, 5.16], ["Nb", 3.554, 13.648, 5.587], ["Nb", 2.602, 16.303, 5.966], ["Nb", 0.716, 1.243, 6.312], ["Nb", 2.681, 3.875, 6.659], ["Nb", 1.761, 6.54, 6.928], ["Nb", 0.781, 9.271, 7.222], ["Nb", 2.625, 12.002, 7.658], ["Nb", 1.641, 14.705, 8.125], ["Nb", 3.55, 17.367, 8.5], ["Nb", 1.695, 2.269, 8.873], ["Nb", 0.809, 4.878, 9.139], ["Nb", 2.729, 7.569, 9.326], ["Nb", 1.716, 10.32, 9.649], ["Nb", 0.71, 13.033, 10.196], ["Nb", 2.57, 15.723, 10.627], ["Nb", 0.7, 0.734, 11.068], ["Nb", 2.696, 3.305, 11.437], ["Nb", 1.797, 5.936, 11.568], ["Nb", 0.804, 8.657, 11.681], ["Nb", 2.672, 11.37, 12.169], ["Nb", 1.585, 13.915, 12.774], ["Nb", 3.451, 16.616, 13.029], ["Nb", 1.69, 1.835, 13.749], ["Nb", 0.857, 4.502, 13.912], ["Nb", 2.789, 7.122, 13.918], ["Nb", 1.855, 9.817, 14.086], ["Nb", 3.393, 12.132, 15.143], ["Nb", 2.413, 14.775, 15.199], ["Nb", 1.359, 17.479, 15.33], ["Nb", 0.882, 8.636, 16.165], ["Nb", 1.936, 5.932, 16.296], ["Nb", 2.916, 3.289, 16.352], ["Nb", 1.378, 0.974, 17.409], ["Nb", 3.266, 15.965, 17.577], ["Nb", 1.334, 13.346, 17.583], ["Nb", 2.167, 10.678, 17.746], ["Nb", 2.974, 7.773, 18.466], ["Nb", 1.109, 5.071, 18.721], ["Nb", 2.196, 2.527, 19.326], ["Nb", 1.281, 17.5, 19.814], ["Nb", 2.274, 14.779, 19.927], ["Nb", 3.173, 12.149, 20.058], ["Nb", 1.176, 9.578, 20.427], ["Nb", 2.093, 6.88, 20.867], ["Nb", 0.233, 4.19, 21.299], ["Nb", 1.24, 1.477, 21.846], ["Nb", 3.205, 16.412, 22.169], ["Nb", 1.286, 13.721, 22.356], ["Nb", 2.171, 11.112, 22.621], ["Nb", 3.073, 8.523, 22.995], ["Nb", 1.164, 5.861, 23.37], ["Nb", 2.149, 3.159, 23.837], ["Nb", 0.304, 0.428, 24.272], ["Nb", 2.237, 15.384, 24.566], ["Nb", 3.157, 12.718, 24.835], ["Nb", 1.192, 10.087, 25.183], ["Nb", 2.125, 7.46, 25.529], ["Nb", 3.077, 4.805, 25.907], ["Nb", 1.205, 2.107, 26.335], ["Nb", 3.156, 17.072, 26.709], ["Nb", 1.247, 14.374, 27.016], ["Nb", 2.172, 11.711, 27.346], ["Nb", 3.094, 9.06, 27.707], ["Nb", 1.178, 6.405, 28.055], ["Nb", 2.135, 3.739, 28.421], ["Nb", 0.253, 1.048, 28.804], ["Nb", 2.177, 16.034, 29.155], ["Nb", 3.108, 13.352, 29.503]], "upper_crystal": {"fills_the_heights_above_A": 29.677, "vectors_A": [[-2.8609, 0.0, 0.0], [-0.9536, -17.687, 0.0], [0.9536, -2.6736, 0.3562]], "atoms_A": [["Nb", 1.192, 5.759, 23.443]]}}, "run_times": ["r²SCAN relaxation between two leads, in our DFT code (118 atoms): 515 s on 32 vCPUs (AMD EPYC).", "r²SCAN transmission in our DFT code (162 atoms): 103 s on one H100.", "PBEsol transmission in our DFT code (162 atoms): 110 s on one H100.", "LAK transmission in our DFT code (162 atoms): 156 s on one H100."]}